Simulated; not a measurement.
{"material": "Pb(111) on In₂O₃(110) (bixbyite structure)", "family": "metal films on oxides and halides", "design": {"metal": "Pb(111)", "substrate": "In2O3(110)"}, "interface": "Pb(111) on In₂O₃(110) (bixbyite structure)", "metal_structure": "fcc", "model": "A clean film on a clean face, at 0 K. It is strained to a common cell with at least six of its atoms to a layer, and never to a smaller one or a multiple of that, even where the two lattices match, so it usually meets the face at many different sites. The work of adhesion is the work to part them, or twice the metal's surface energy if that is less. The contact angle follows from it by the Young–Dupré equation.", "method": "r²SCAN+rVV10 with PAW at 450 eV, in the DFT code. The learned potential PET-MAD searched for the face's reconstruction and the film's placing, and DFT relaxed the lowest that it found, with the ceramic's lower half held and the film's outer layers rigid. There is no dipole correction. Each material's crystal and surface energy, and an insulator's band edges, were calculated once beforehand, and aren't among this design's timed runs.", "check_against_measurements": {"summary": "The work of adhesion was compared with published wetting, mostly read at second hand (Harding 1970, Ogino 1973, Li 1992, Gladkikh 2015, and others). Nearly all is of liquid drops, whose works were divided by 0.78, the median ratio of the liquids' measured tensions to the calculated surface energies. On 46 pairs, changes were 0.73 J/m² off, against 0.84 for predicting none, but changes of substrate alone were no better than predicting none, and Fe, Co and Ni on silica came out about 1 J/m² too low. So the least change is supported only for a change of metal. A single contact angle, fitted to all pairs, does better, at 0.60. Pairs that reacted in the laboratory were left out, though some are allowed here, such as Ti on MgO. The angle was not scored, and the height and the barrier are unchecked. Three pairs that were found later, on Y₂O₃ and BaTiO₃, were missed by 0.4 to 0.6 J/m², and leave those figures nearly as they are. Only 16 of the listed crystals were compared, so the rest are unchecked, as are films of Sb, Bi and compounds.", "properties": {"work of adhesion": {"bar": "missed, with an error in a change of 0.73 J/m² where at most 0.45 was allowed, and 73% of signs right where 80% were needed", "least_change_taken_as_resolved": "0.8 J/m²"}}, "failed": {"a work of adhesion's change between two substrates": "an error in a change of 0.68 J/m², against a bar of 0.45 and 0.60 for predicting no change"}}, "warnings": ["A barrier below about 1 eV may be no barrier at all, since r²SCAN's Fermi level stops near its own conduction edge, which lies up to 0.8 eV below HSE06's."], "caution": "Some of these results are doubtful; see the notes after them.", "work_of_adhesion_J_per_m2": 0.93, "work_to_part_J_per_m2": 1.02, "work_to_part_before_sides_relax_J_per_m2": 1.7, "work_to_part_by_PET_MAD_J_per_m2": 0.89, "given_back_as_sides_relax_J_per_m2": {"film": 0.35, "ceramic": 0.33}, "contact_angle_degrees": 0, "metal_surface_energy_J_per_m2": 0.47, "ceramic_surface_energy_mean_of_both_faces_J_per_m2": 1.53, "first_layer_above_highest_ceramic_atom_angstrom": 2.38, "first_layer_to_nearest_ceramic_atom": {"Pb–O": {"least_angstrom": 2.33, "mean_angstrom": 3.03, "film_atoms": 15, "film_atoms_near_the_least": 8, "near_means_within_angstrom": 0.35}, "Pb–In": {"least_angstrom": 3.02, "mean_angstrom": 3.43, "film_atoms": 15, "film_atoms_near_the_least": 4, "near_means_within_angstrom": 0.35}}, "in_the_top_angstrom_of_a_cell_of_the_bare_face": "6 O and 4 In", "area_angstrom2": 145.1, "film_principal_strains": [-0.0362, -0.0557], "angle_as_laid_between_film_shortest_in_plane_bond_and_face_shortest_repeat_degrees": 19.5, "k_mesh": [3, 2, 1], "electron_barrier_with_HSE06_edges_eV": -0.23, "ceramic_HSE06_gap_on_its_mesh_eV": 2.65, "barrier_range_over_the_middle_atoms_eV": 0.44, "barrier_definition": "The bulk's HSE06 conduction edge, lined up on the electrostatic potential at the slab's middle atoms, less the slab's r²SCAN+rVV10 Fermi level. The range is the span of those atoms' line-ups. That span is between single sites of a thin, relaxed slab, and isn't the mean's error. In 173 test designs the innermost atoms alone moved the mean by at most about 0.25 eV.", "bulk_HSE06_and_r2SCAN_edges_seconds_on_16_CPUs": 905, "structure_relaxed_by_PET_MAD": {"cell_angstrom": [[8.772, 0.0, 0.0], [2.924, 16.54, 0.0], [0.0, 0.0, 35.985]], "elements": ["O", "O", "O", "O", "In", "In", "O", "O", "In", "In", "In", "In", "O", "O", "In", "In", "O", "O", "O", "O", "In", "In", "O", "O", "O", "O", "O", "O", "In", "In", "In", "In", "O", "O", "O", "O", "O", "O", "In", "In", "O", "O", "O", "O", "In", "In", "O", "O", "In", "In", "In", "In", "O", "O", "In", "In", "O", "O", "O", "O", "In", "In", "O", "O", "O", "O", "O", "O", "In", "In", "In", "In", "O", "O", "O", "O", "O", "O", "In", "In", "O", "O", "O", "O", "In", "In", "O", "O", "In", "In", "In", "In", "O", "O", "In", "In", "O", "O", "O", "O", "In", "In", "O", "O", "O", "O", "O", "O", "In", "In", "In", "In", "O", "O", "O", "O", "O", "O", "In", "In", "O", "O", "O", "O", "In", "In", "O", "O", "In", "In", "In", "In", "O", "O", "In", "In", "O", "O", "O", "O", "In", "In", "O", "O", "O", "O", "O", "O", "In", "In", "In", "In", "O", "O", "O", "O", "O", "O", "In", "In", "Pb", "Pb", "Pb", "Pb", "Pb", "Pb", "Pb", "Pb", "Pb", "Pb", "Pb", "Pb", "Pb", "Pb", "Pb", "Pb", "Pb", "Pb", "Pb", "Pb", "Pb", "Pb", "Pb", "Pb", "Pb", "Pb", "Pb", "Pb", "Pb", "Pb", "Pb", "Pb", "Pb", "Pb", "Pb", "Pb", "Pb", "Pb", "Pb", "Pb", "Pb", "Pb", "Pb", "Pb", "Pb", "Pb", "Pb", "Pb", "Pb", "Pb", "Pb", "Pb", "Pb", "Pb", "Pb", "Pb", "Pb", "Pb", "Pb", "Pb"], "positions_angstrom": [[6.474, 0.1, 5.5], [3.55, 8.37, 5.5], [3.742, 2.054, 5.558], [9.59, 10.324, 5.558], [1.669, 1.827, 5.794], [7.517, 10.097, 5.794], [6.102, 5.756, 5.714], [3.178, 14.026, 5.714], [7.3, 16.518, 5.914], [10.224, 8.248, 5.914], [7.316, 4.133, 5.922], [4.392, 12.403, 5.922], [8.435, 2.392, 5.707], [5.511, 10.662, 5.707], [4.131, 6.4, 6.093], [9.979, 14.67, 6.093], [2.006, 6.178, 6.046], [7.853, 14.448, 6.046], [8.055, 8.102, 6.023], [5.131, 16.372, 6.023], [7.132, 1.166, 7.237], [4.208, 9.436, 7.237], [8.353, 5.175, 7.426], [5.429, 13.445, 7.426], [1.941, 2.932, 7.524], [7.789, 11.202, 7.524], [6.291, 3.176, 7.482], [3.367, 11.446, 7.482], [4.176, 2.817, 7.577], [10.024, 11.087, 7.577], [7.106, 6.943, 7.495], [4.182, 15.213, 7.495], [3.883, 4.915, 7.729], [9.731, 13.185, 7.729], [5.008, 0.78, 7.808], [2.084, 9.05, 7.808], [5.048, 7.526, 7.733], [10.895, 15.795, 7.733], [1.675, 5.075, 7.827], [7.523, 13.345, 7.827], [4.986, 16.536, 9.02], [7.91, 8.266, 9.02], [8.08, 1.842, 9.082], [5.156, 10.112, 9.082], [7.514, 3.982, 9.168], [4.59, 12.252, 9.168], [2.256, 6.555, 9.336], [8.103, 14.825, 9.336], [1.457, 2.078, 9.428], [7.304, 10.348, 9.428], [4.402, 6.202, 9.388], [10.25, 14.472, 9.388], [6.542, 5.849, 9.417], [3.618, 14.119, 9.417], [4.179, 0.147, 9.639], [10.027, 8.417, 9.639], [3.604, 2.296, 9.661], [9.452, 10.566, 9.661], [0.834, 4.162, 9.713], [6.682, 12.432, 9.713], [7.118, 7.364, 10.9], [4.194, 15.634, 10.9], [3.786, 4.893, 11.02], [9.634, 13.163, 11.02], [6.711, 3.374, 11.035], [3.787, 11.644, 11.035], [4.91, 7.481, 11.066], [10.757, 15.751, 11.066], [7.508, 1.314, 11.177], [4.584, 9.584, 11.177], [1.66, 5.449, 11.177], [7.508, 13.719, 11.177], [5.421, 0.905, 11.279], [2.497, 9.175, 11.279], [0.954, 1.244, 11.336], [6.802, 9.514, 11.336], [9.199, 7.261, 11.34], [6.275, 15.531, 11.34], [4.584, 2.961, 11.419], [10.432, 11.231, 11.419], [9.474, 4.241, 12.683], [6.538, 12.519, 12.677], [6.807, 6.238, 12.722], [3.878, 14.513, 12.73], [4.588, 6.068, 12.709], [10.433, 14.343, 12.714], [3.358, 1.91, 12.949], [9.202, 10.174, 12.941], [7.316, 4.135, 12.964], [4.384, 12.41, 12.966], [4.391, -0.002, 12.958], [1.47, 8.263, 12.955], [2.504, 6.357, 13.058], [8.348, 14.631, 13.056], [1.268, 2.19, 13.22], [7.111, 10.468, 13.209], [7.827, 2.032, 13.264], [4.9, 10.308, 13.263], [5.167, 4.026, 13.32], [2.238, 12.297, 13.315], [1.274, 5.296, 14.518], [7.109, 13.572, 14.508], [5.419, 1.004, 14.649], [2.497, 9.274, 14.642], [4.898, 7.036, 14.627], [10.736, 15.309, 14.64], [9.208, 7.361, 14.678], [6.272, 15.639, 14.677], [7.121, 6.95, 14.747], [4.185, 15.223, 14.762], [4.193, 2.824, 14.765], [10.03, 11.091, 14.749], [0.956, 0.791, 14.929], [6.798, 9.056, 14.907], [7.917, 4.879, 14.952], [4.983, 13.152, 14.964], [2.078, 3.364, 14.986], [7.915, 11.64, 14.967], [7.509, 0.903, 15.022], [4.582, 9.17, 15.015], [5.018, 4.15, 16.265], [10.845, 12.428, 16.246], [2.256, 5.982, 16.299], [8.082, 14.262, 16.287], [1.651, 8.122, 16.317], [7.48, 16.398, 16.324], [8.084, 2.368, 16.586], [5.148, 10.634, 16.589], [4.406, 6.222, 16.552], [10.23, 14.493, 16.57], [1.477, 2.053, 16.61], [7.304, 10.311, 16.577], [3.638, 1.728, 16.697], [9.459, 9.983, 16.655], [7.134, 4.265, 16.818], [4.187, 12.526, 16.823], [6.551, 6.458, 16.859], [3.601, 14.715, 16.874], [3.758, 8.25, 16.954], [6.66, -0.018, 16.964], [4.225, 3.294, 18.093], [10.016, 11.552, 18.037], [0.895, 0.84, 18.348], [6.77, 9.124, 18.363], [9.658, 7.488, 18.255], [6.68, 15.725, 18.25], [2.086, 3.377, 18.264], [7.876, 11.651, 18.189], [1.688, 5.469, 18.318], [7.454, 13.707, 18.269], [7.476, 1.248, 18.405], [4.572, 9.508, 18.415], [8.355, 5.032, 18.434], [5.352, 13.261, 18.502], [3.888, 5.466, 18.552], [9.661, 13.698, 18.554], [6.253, 3.096, 18.59], [3.26, 11.321, 18.551], [7.549, 7.138, 18.587], [4.564, 15.381, 18.626], [7.601, 10.464, 20.229], [13.539, 9.277, 21.557], [10.439, 8.692, 20.242], [10.142, 14.148, 20.783], [15.872, 13.507, 21.828], [12.99, 12.364, 20.442], [10.341, 17.408, 21.458], [16.09, 16.542, 20.436], [13.135, 15.575, 21.734], [10.417, 20.659, 20.43], [16.205, 19.633, 21.779], [13.275, 18.734, 20.262], [10.705, 23.926, 21.701], [16.436, 22.685, 20.582], [13.453, 22.088, 21.725], [10.796, 10.55, 23.187], [7.576, 9.465, 24.304], [13.146, 8.351, 24.704], [11.319, 13.757, 24.245], [8.347, 12.578, 24.664], [13.73, 11.565, 24.521], [11.772, 17.081, 24.729], [8.695, 15.898, 23.86], [14.484, 14.829, 24.729], [12.328, 20.423, 24.33], [9.226, 19.249, 24.646], [14.874, 18.157, 24.349], [12.989, 23.902, 24.522], [9.814, 22.593, 24.503], [15.434, 21.54, 24.517], [12.568, 9.988, 27.624], [9.449, 8.885, 27.624], [6.331, 7.782, 27.624], [13.153, 13.296, 27.624], [10.034, 12.193, 27.624], [6.915, 11.09, 27.624], [13.738, 16.604, 27.624], [10.619, 15.501, 27.624], [7.5, 14.398, 27.624], [14.322, 19.912, 27.624], [11.204, 18.809, 27.624], [8.085, 17.706, 27.624], [14.907, 23.22, 27.624], [11.788, 22.117, 27.624], [8.67, 21.014, 27.624], [8.8, 10.723, 30.485], [14.452, 9.62, 30.485], [11.334, 8.518, 30.485], [9.384, 14.031, 30.485], [15.037, 12.928, 30.485], [11.918, 11.826, 30.485], [9.969, 17.339, 30.485], [15.622, 16.236, 30.485], [12.503, 15.134, 30.485], [10.554, 20.647, 30.485], [16.207, 19.544, 30.485], [13.088, 18.442, 30.485], [11.139, 23.955, 30.485], [16.792, 22.852, 30.485], [13.673, 21.75, 30.485]]}, "structure_relaxed_by_DFT": {"cell_angstrom": [[8.772, 0.0, 0.0], [2.924, 16.54, 0.0], [0.0, 0.0, 35.985]], "elements": ["O", "O", "O", "O", "In", "In", "O", "O", "In", "In", "In", "In", "O", "O", "In", "In", "O", "O", "O", "O", "In", "In", "O", "O", "O", "O", "O", "O", "In", "In", "In", "In", "O", "O", "O", "O", "O", "O", "In", "In", "O", "O", "O", "O", "In", "In", "O", "O", "In", "In", "In", "In", "O", "O", "In", "In", "O", "O", "O", "O", "In", "In", "O", "O", "O", "O", "O", "O", "In", "In", "In", "In", "O", "O", "O", "O", "O", "O", "In", "In", "O", "O", "O", "O", "In", "In", "O", "O", "In", "In", "In", "In", "O", "O", "In", "In", "O", "O", "O", "O", "In", "In", "O", "O", "O", "O", "O", "O", "In", "In", "In", "In", "O", "O", "O", "O", "O", "O", "In", "In", "O", "O", "O", "O", "In", "In", "O", "O", "In", "In", "In", "In", "O", "O", "In", "In", "O", "O", "O", "O", "In", "In", "O", "O", "O", "O", "O", "O", "In", "In", "In", "In", "O", "O", "O", "O", "O", "O", "In", "In", "Pb", "Pb", "Pb", "Pb", "Pb", "Pb", "Pb", "Pb", "Pb", "Pb", "Pb", "Pb", "Pb", "Pb", "Pb", "Pb", "Pb", "Pb", "Pb", "Pb", "Pb", "Pb", "Pb", "Pb", "Pb", "Pb", "Pb", "Pb", "Pb", "Pb", "Pb", "Pb", "Pb", "Pb", "Pb", "Pb", "Pb", "Pb", "Pb", "Pb", "Pb", "Pb", "Pb", "Pb", "Pb", "Pb", "Pb", "Pb", "Pb", "Pb", "Pb", "Pb", "Pb", "Pb", "Pb", "Pb", "Pb", "Pb", "Pb", "Pb"], "positions_angstrom": [[6.474, 0.1, 5.5], [3.55, 8.37, 5.5], [3.742, 2.054, 5.558], [9.59, 10.324, 5.558], [1.669, 1.827, 5.794], [7.517, 10.097, 5.794], [6.102, 5.756, 5.714], [3.178, 14.026, 5.714], [7.3, 16.518, 5.914], [10.224, 8.248, 5.914], [7.316, 4.133, 5.922], [4.392, 12.403, 5.922], [8.435, 2.392, 5.707], [5.511, 10.662, 5.707], [4.131, 6.4, 6.093], [9.979, 14.67, 6.093], [2.006, 6.178, 6.046], [7.853, 14.448, 6.046], [8.055, 8.102, 6.023], [5.131, 16.372, 6.023], [7.132, 1.166, 7.237], [4.208, 9.436, 7.237], [8.353, 5.175, 7.426], [5.429, 13.445, 7.426], [1.941, 2.932, 7.524], [7.789, 11.202, 7.524], [6.291, 3.176, 7.482], [3.367, 11.446, 7.482], [4.176, 2.817, 7.577], [10.024, 11.087, 7.577], [7.106, 6.943, 7.495], [4.182, 15.213, 7.495], [3.883, 4.915, 7.729], [9.731, 13.185, 7.729], [5.008, 0.78, 7.808], [2.084, 9.05, 7.808], [5.048, 7.526, 7.733], [10.895, 15.795, 7.733], [1.675, 5.075, 7.827], [7.523, 13.345, 7.827], [4.986, 16.536, 9.02], [7.91, 8.266, 9.02], [8.08, 1.842, 9.082], [5.156, 10.112, 9.082], [7.514, 3.982, 9.168], [4.59, 12.252, 9.168], [2.256, 6.555, 9.336], [8.103, 14.825, 9.336], [1.457, 2.078, 9.428], [7.304, 10.348, 9.428], [4.402, 6.202, 9.388], [10.25, 14.472, 9.388], [6.542, 5.849, 9.417], [3.618, 14.119, 9.417], [4.179, 0.147, 9.639], [10.027, 8.417, 9.639], [3.604, 2.296, 9.661], [9.452, 10.566, 9.661], [0.834, 4.162, 9.713], [6.682, 12.432, 9.713], [7.118, 7.364, 10.9], [4.194, 15.634, 10.9], [3.786, 4.893, 11.02], [9.634, 13.163, 11.02], [6.711, 3.374, 11.035], [3.787, 11.644, 11.035], [4.91, 7.481, 11.066], [10.757, 15.751, 11.066], [7.508, 1.314, 11.177], [4.584, 9.584, 11.177], [1.66, 5.449, 11.177], [7.508, 13.719, 11.177], [5.421, 0.905, 11.279], [2.497, 9.175, 11.279], [0.954, 1.244, 11.336], [6.802, 9.514, 11.336], [9.199, 7.261, 11.34], [6.275, 15.531, 11.34], [4.584, 2.961, 11.419], [10.432, 11.231, 11.419], [9.471, 4.239, 12.666], [6.535, 12.517, 12.661], [6.808, 6.236, 12.706], [3.879, 14.511, 12.715], [4.59, 6.066, 12.718], [10.434, 14.34, 12.724], [3.35, 1.913, 12.93], [9.198, 10.18, 12.926], [7.313, 4.131, 12.976], [4.382, 12.405, 12.98], [4.389, -0.0, 12.966], [1.469, 8.269, 12.966], [2.502, 6.356, 13.038], [8.346, 14.628, 13.036], [1.264, 2.189, 13.232], [7.11, 10.468, 13.222], [7.824, 2.025, 13.252], [4.899, 10.301, 13.25], [5.161, 4.02, 13.306], [2.233, 12.292, 13.308], [1.269, 5.296, 14.508], [7.106, 13.57, 14.501], [5.418, 1.007, 14.625], [2.496, 9.278, 14.623], [4.9, 7.038, 14.609], [10.737, 15.303, 14.626], [9.203, 7.36, 14.666], [6.268, 15.633, 14.663], [7.119, 6.952, 14.749], [4.183, 15.22, 14.766], [4.186, 2.823, 14.761], [10.026, 11.093, 14.759], [0.955, 0.788, 14.918], [6.799, 9.056, 14.899], [7.914, 4.881, 14.941], [4.981, 13.148, 14.956], [2.067, 3.364, 14.971], [7.906, 11.639, 14.953], [7.507, 0.899, 15.023], [4.581, 9.174, 15.018], [5.008, 4.163, 16.234], [10.832, 12.429, 16.247], [2.258, 5.986, 16.267], [8.091, 14.264, 16.257], [1.651, 8.127, 16.314], [7.484, 16.4, 16.314], [8.075, 2.375, 16.562], [5.145, 10.636, 16.571], [4.409, 6.231, 16.549], [10.235, 14.494, 16.58], [1.472, 2.05, 16.614], [7.305, 10.308, 16.588], [3.638, 1.733, 16.662], [9.463, 9.987, 16.634], [7.126, 4.268, 16.817], [4.184, 12.527, 16.833], [6.556, 6.458, 16.846], [3.606, 14.713, 16.858], [3.763, 8.258, 16.927], [6.667, -0.01, 16.933], [4.215, 3.309, 18.062], [10.012, 11.555, 18.056], [0.889, 0.843, 18.327], [6.772, 9.114, 18.35], [9.67, 7.477, 18.244], [6.684, 15.725, 18.216], [2.093, 3.369, 18.258], [7.877, 11.654, 18.18], [1.684, 5.455, 18.268], [7.458, 13.708, 18.228], [7.468, 1.267, 18.385], [4.568, 9.521, 18.402], [8.367, 5.02, 18.417], [5.376, 13.255, 18.484], [3.868, 5.473, 18.539], [9.647, 13.722, 18.568], [6.23, 3.122, 18.563], [3.261, 11.351, 18.546], [7.557, 7.128, 18.586], [4.565, 15.371, 18.622], [7.602, 10.466, 20.247], [13.544, 9.249, 21.482], [10.442, 8.673, 20.259], [10.123, 14.112, 20.851], [15.85, 13.55, 21.742], [12.991, 12.353, 20.477], [10.299, 17.399, 21.373], [16.03, 16.541, 20.435], [13.078, 15.572, 21.659], [10.395, 20.675, 20.45], [16.293, 19.547, 21.778], [13.27, 18.697, 20.278], [10.625, 23.944, 21.671], [16.34, 22.62, 20.647], [13.366, 22.008, 21.695], [10.846, 10.561, 23.057], [7.65, 9.428, 24.405], [13.232, 8.326, 24.628], [11.283, 13.668, 24.482], [8.29, 12.544, 24.536], [13.724, 11.502, 24.417], [11.862, 17.089, 24.548], [8.755, 15.892, 23.852], [14.517, 14.783, 24.581], [12.443, 20.391, 24.438], [9.344, 19.295, 24.583], [15.016, 18.141, 24.437], [13.09, 23.923, 24.39], [9.896, 22.573, 24.433], [15.525, 21.555, 24.312], [12.564, 10.006, 27.491], [9.445, 8.903, 27.491], [6.327, 7.8, 27.491], [13.149, 13.314, 27.491], [10.03, 12.211, 27.491], [6.911, 11.108, 27.491], [13.734, 16.622, 27.491], [10.615, 15.519, 27.491], [7.496, 14.416, 27.491], [14.318, 19.93, 27.491], [11.2, 18.827, 27.491], [8.081, 17.724, 27.491], [14.903, 23.237, 27.491], [11.784, 22.135, 27.491], [8.666, 21.032, 27.491], [8.796, 10.741, 30.351], [14.448, 9.638, 30.351], [11.33, 8.535, 30.351], [9.38, 14.049, 30.351], [15.033, 12.946, 30.351], [11.914, 11.843, 30.351], [9.965, 17.357, 30.351], [15.618, 16.254, 30.351], [12.499, 15.151, 30.351], [10.55, 20.665, 30.351], [16.203, 19.562, 30.351], [13.084, 18.459, 30.351], [11.135, 23.973, 30.351], [16.788, 22.87, 30.351], [13.669, 21.767, 30.351]]}, "work_of_adhesion_is_capped": "The calculated work to part is larger than the metal's own work of cohesion, so the work of adhesion is the latter. The work to part is the interface's, and a margin of under about 0.1 J/m² doesn't settle which would break first.", "notes_on_the_results": {"known_limit": "The work to part is the strained film's, while the metal's surface energy is the unstrained one. The contact angle, the cap on the work of adhesion and any interface energy therefore mix the two, and may be biased where the strain changes the film's area by over 5%, as it does in this cell. The size of that bias wasn't calculated. The size of a negative barrier is unsure. Such a value says only that this method finds no barrier, with r²SCAN+rVV10's Fermi level above even HSE06's bulk conduction edge. Electrons can then enter the ceramic and bend its bands over 1 to 3 nm, so the value depends on the depth at which it's read, which here is the middle of a thin slab. On TiO₂ and titanates, and less so on NaTaO₃ and WO₃, a negative value may come more from the line-up than from bending, as it depends on which atoms place the edge. Which atoms place the edge correctly wasn't established.", "warnings": ["The first layer's atoms have moved sideways against one another by 0.7 Å in rms, so that layer has turned or rearranged under the rest of the film, and the results are for that structure. In PET-MAD this placing takes 0.89 J/m² to part, against a median of 0.86 for all 16.", "The first layer has been pulled out of shape. For 1 of its 15 Pb, the nearest atom of the film's other layers is 4.55 Å away, against 3.44 Å as it was laid. Parting the film just behind that layer wasn't calculated.", "In every placing that PET-MAD tried, some atom left its layer, so this interface is not abrupt."]}, "run_times": ["search of a film's placings with PET-MAD (220 atoms): 391 s on 16 vCPUs (AMD EPYC).", "r²SCAN+rVV10 relaxation of a slab (220 atoms): 331 s on 60 vCPUs (AMD EPYC).", "r²SCAN+rVV10 relaxation of a slab, 5 runs (60 to 160 atoms): 96 to 1,416 s each on 16 vCPUs (AMD EPYC, Intel Xeon).", "r²SCAN+rVV10 levels of a slab (220 atoms): 90 s on 60 vCPUs (AMD EPYC)."]}